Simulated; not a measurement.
{"formula": "Ni3RhB2", "space_group": "C2/m", "property": "optical response and colour of a metal", "method": {"name": "r²SCAN", "program": "dft", "known_error": "In our tests on 21 metals, its reflectance near 633 nm missed the measured one by 4 percentage points in the median, but by 19 to 28 in copper, TiN and AuAl₂, and in an earlier test by 38 in VN."}, "notes": ["The spectrum is that of independent particles, without local fields or spin–orbit coupling. The free electrons' damping isn't calculated, but taken as 0.1 eV. The transitions between bands are smeared by 0.1 eV, and their lifetimes, which would smooth peaks and dips, are left out.", "A reflectance is a flat surface's at normal incidence, and the colour is that of its mirror reflection in daylight. They and ε are means over polarisations. The film is free-standing and has that mean ε, and the sunlight is AM1.5G. The sphere is far smaller than the wavelength, and a value for a range is a mean over photon energy.", "The lowest plasmon is taken as the first energy at which ε₁ rises through zero with an ε₂ under 2, or under 5 if that zero is sharp. The strongest peak of energy loss can lie far higher. Over 8 eV ε₁ often grazes zero, so the plasmon can be many eV wide, and another zero could have counted. Its energy hasn't been tested against measurement."], "values": {"unscreened_plasma_energy_of_free_electrons_eV": 4.08, "least_unscreened_plasma_energy_over_polarisations_eV": 3.66, "polarisation_of_plasmon_and_onset": "in the direction in which the crystal conducts best", "lowest_plasmon_eV": 18.09, "interband_onset_eV": null, "reflectance_percent": {"450 nm": 48, "550 nm": 49, "633 nm": 52, "650 nm": 53}, "permittivity_at_633_nm": {"ε1": 0.39, "ε2": 19}, "interband_ε2": {"0.5 eV": 68, "0.75 eV": 46, "1 eV": 35, "1.25 eV": 24, "1.5 eV": 21, "2 eV": 18, "3 eV": 15, "5 eV": 9.6}, "colour_CIELAB": {"L*": 76, "a*": 2, "b*": 2, "C*": 3}, "sunlight_absorbed_by_an_opaque_piece_percent": 43, "daylight_through_a_10_nm_film_percent": 26, "width_of_hyperbolic_range_eV": 0.0, "absorption_of_a_small_sphere_in_water_um2_per_um3": {"400 to 700 nm": 15, "700 to 1350 nm": 5.9}, "mean_interband_ε2_from_800_to_2500_nm": 36}, "structure": {"cell": {"a": 11.431, "b": 3.166, "c": 7.217, "beta": 112.77}, "sites": [["Ni", "4i", 0.0751, 0, 0.1718], ["Ni", "4i", 0.1769, 0, 0.5362], ["Ni", "4i", 0.2906, 0, 0.9052], ["Rh", "4i", 0.44, 0, 0.2907], ["B", "4i", 0.1181, 0, 0.9169], ["B", "4i", 0.3648, 0, 0.6492]], "relaxed_in": "r²SCAN", "starting_structure": "a calculated one from the Alexandria database"}, "ground_state": {"method": "r²SCAN", "program": "dft", "energy_above_hull_meV_per_atom": 58, "magnetic_order": "none"}, "notes_on_the_results": {"notes": ["The free electrons' plasma energy is 4.08 eV (4.4 at 29° from c, 4.1 along b and 3.7 at 51° from a). The plasmon is given for light polarised in the direction in which the crystal conducts best. That polarisation's ε₁ first rises through zero at 1.70 eV, but with an ε₂ of 18 that is too damped to count as a plasmon. The lowest zero that is sharp, or has little loss, is the plasmon at 18.09 eV.", "For light polarised in the direction in which the crystal conducts best, the ε₂ of the transitions between bands is already over 1 at 0.3 eV, the lowest energy that is looked at, so no onset is given. A clear window, in which it stays under 1 just above the plasmon, is looked for only where the plasmon lies under 5 eV.", "At 633 nm, by axis, ε is −1.0 + 16i nearly perpendicular to the ab plane, 1.0 + 20i at 8° from a and 1.1 + 20i along b.", "The absorption of a small sphere of it in water has no strong, clear peak between 0.5 and 5 eV, but rises to 51 μm² per μm³ by 5 eV. The sphere's plasmon needs ε₁ near −3.5 and a small ε₂.", "From 4.06 eV to 5.20 eV, ε₁ is negative for one polarisation and positive for another, and that is the widest of several such stretches. But to count as hyperbolic it has to be larger in size than ε₂ in both, and no such range is 0.05 eV wide. Within that stretch it comes nearest at 5.00 eV, where ε is −1.1 + 11i along b and 0.66 + 9.5i along a."]}, "run_times": {"this_property": ["r²SCAN single point with independent-particle optics (12 atoms, 480 k-points, 161 bands, k·p interpolation between the k-points): 80 s on 16 vCPUs (AMD EPYC)."]}}